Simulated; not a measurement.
{"formula": "CsTmCdTe3", "space_group": "Cmcm", "property": "relaxed structure and formation energy", "method": {"name": "r²SCAN+rVV10", "program": "our DFT code", "known_error": "On compounds with a large volume per atom in our tests, it missed measured formation enthalpies by 0.06 eV per atom and volumes by 1.7% on average. Its competing phases and elements may have used any of our builds. Put on one zero, their energies agreed within 0.13 meV per atom in nine of ten, but about one magnetic run in fifty ended in another state."}, "notes": ["A learned potential took the relaxation's first steps, and DFT finished it. No distortion of lower symmetry was looked for, except any that an order of spins or orbitals brings, so the crystal may be unstable against one.", "The values with spin–orbit coupling rest on a further run, with no atom moved. All the others leave it out. In our tests on six compounds, our DFT code and VASP differed by 0.01 eV per atom on average in the coupling's effect on the formation energy.", "The hull is built from a list of measured and predicted phases of these elements, in the same method. Most of those were relaxed by a learned potential and then loosely by DFT, which in a few left the potential's cell as it was.", "A label such as Te1 counts that element's sites, in the structure's order.", "The formation energy is relative to bcc Cs, hcp Tm (taken without spin, though weak 5d moments would lower that metal by about 25 meV per atom in r²SCAN with 4f frozen), hcp Cd and trigonal Te.", "Our list of phases has no other structure of this formula, so none was compared.", "Tm is calculated as trivalent, with its 4f electrons held in the core, so their moment and levels are left out. Its PAW file is pslibrary's, regenerated with an added f projector that was set by agreement with VASP.", "Holding 4f in the core leaves false steps in formation energy from one lanthanide to the next. The energy above the hull mostly cancels these steps. A frozen 4f shell overstates the lanthanides' contraction. In our r²SCAN tests against measured cells, insulators' volumes were typically 2% too large with Pr or Nd and 1 to 2% too small with Dy to Tm, against 0.5% too large with Y, La or Lu. Tm's empty 4f level may really lie below the conduction band, and narrow the gap.", "The gap in r²SCAN+rVV10 is typically 20 to 30% too narrow, by our tests.", "With spin–orbit coupling a gap in r²SCAN+rVV10 is usually too narrow, so it needn't be nearer the real one than the gap without.", "Its values with spin–orbit coupling are our DFT code's without it, plus the changes that VASP finds in r²SCAN, since our DFT code can't add it with our PAW files that hold 4f electrons in the core."], "structure": {"cell": {"a": 4.453, "b": 16.736, "c": 11.683}, "sites": [["Cs", "4c", 0, 0.2509, 0.25], ["Tm", "4a", 0, 0, 0], ["Cd", "4c", 0, 0.5418, 0.25], ["Te", "4c", 0, 0.9363, 0.25], ["Te", "8f", 0, 0.3766, 0.5427]], "relaxed_in": "r²SCAN+rVV10", "before_relaxation": {"source": "a measured one from the Crystallography Open Database", "space_group": "Cmcm", "cell": {"a": 4.457, "b": 16.824, "c": 11.696}, "sites": [["Cs", "4c", 0, 0.2519, 0.25], ["Tm", "4a", 0, 0, 0], ["Cd", "4c", 0, 0.5409, 0.25], ["Te", "4c", 0, 0.9363, 0.25], ["Te", "8f", 0, 0.3774, 0.5439]]}}, "values": {"formation_energy_eV_per_atom": -1.28, "energy_above_hull_meV_per_atom": 0, "band_gap_eV": 1.84, "gap_is_direct": false, "least_direct_gap_eV": 1.9, "density_g_per_cm3": 6.08, "volume_Å3_per_atom": 36.28, "magnetic_order_without_4f_moments": "none", "formation_energy_with_spin_orbit_eV_per_atom": -1.268, "band_gap_with_spin_orbit_eV": 1.59, "least_direct_gap_with_spin_orbit_eV": 1.64, "dimensions_of_bonding": 3, "is_polar": false, "nearest_neighbours_Å": {"Cd–Te": 2.78, "Tm–Te": 3.08, "Cs–Te": 3.82}, "neighbours": {"Cs": "8 Te (2 at 3.82, 4 at 3.92 and 2 at 4.02 Å)", "Tm": "6 Te (4 at 3.08 and 2 at 3.11 Å) [TmTe₆ octahedron, angles 86 to 94°]", "Cd": "4 Te (2 at 2.78 and 2 at 2.84 Å) [CdTe₄ tetrahedron, angles 103 to 121°]", "Te1": "2 Cd at 2.84 Å, 2 Tm at 3.11 Å and 2 Cs at 3.82 Å", "Te2": "1 Cd at 2.78 Å, 2 Tm at 3.08 Å and 3 Cs (2 at 3.92 and 1 at 4.02 Å)"}, "shortest_distances_of_other_pairs_Å": {"Tm–Cd": 3.74}, "lowest_mixture_of_other_formulas": [{"formula": "Cs2Cd3Te4", "space_group": "Ibam", "share_of_atoms": 0.5, "formation_energy_eV_per_atom": -0.872, "structure_is_from": "the Materials Project"}, {"formula": "CsTm3Te5", "space_group": "Pnma", "share_of_atoms": 0.5, "formation_energy_eV_per_atom": -1.653, "structure_is_by_analogy": true}], "energy_above_that_mixture_meV_per_atom": -17}, "measured": ["Measured at an unlisted temperature: a = 4.457 Å, b = 16.824 Å and c = 11.696 Å (Liu et al., Inorganic Chemistry, 2008; COD 4304180). The relaxed volume is 0.7% smaller. In the measured cell, the relaxed fractional coordinates put every atom within 0.02 Å of its measured place.", "Measured: band gap 2.01 eV (orthorhombic).", "Measured: density 6.036 g/cm³ (orthorhombic, calculated from X-ray cell).", "Measured: volume 36.54 Å³/atom (293 K, diffraction)."], "notes_on_the_results": {"notes": ["Through its 6 Te, Tm shares edges with 2 Tm and 4 Cd, and corners with 2 Tm (Tm–Te–Tm 140°). Through its 4 Te, Cd shares edges with 4 Tm, and corners with 2 Cd (Cd–Te–Cd 103°). That count leaves out Cs.", "The relaxed crystal is itself among the listed phases, one from the Materials Project, and the Materials Project or the COD lists a sample in its space group.", "No moments survive from a start with parallel spins.", "The band gap is indirect, from Γ to the zone-boundary point k = (0, 1, 0). The least direct gap lies at Γ. Here k is in the reciprocal axes of the conventional cell.", "In VASP's r²SCAN, the gap with spin–orbit coupling is 1.62 eV, against 1.87 eV without it. Its band edges weren't searched for again with spin–orbit coupling, so its gap with that may be too wide."]}, "run_times": {"relaxation_and_ground_state": ["Our DFT code, r²SCAN+rVV10 single point (12 atoms, 24 k-points, spin-polarised): 9 s on 16 vCPUs (AMD EPYC).", "Our DFT code, r²SCAN+rVV10 relaxation (12 atoms, 24 k-points, 7 steps): 42 s on 4 vCPUs (Intel Xeon Platinum 8375C).", "Our DFT code, r²SCAN+rVV10 relaxation (12 atoms, 120 k-points, 2 steps): 3 s on one H100 GPU.", "Our DFT code, r²SCAN+rVV10 single point with band energies (12 atoms, 24 k-points, bands at 48 k-points): 10 s on 16 vCPUs (AMD EPYC).", "Our DFT code, r²SCAN+rVV10 single point with band energies (12 atoms, 24 k-points, bands at 8 k-points): 13 s on 4 vCPUs (AMD EPYC)."]}}